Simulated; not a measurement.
{"formula": "Ca2W3O8", "space_group": "Cm", "property": "Pockels effect", "method": {"name": "r²SCAN perturbation theory for χ⁽²⁾ and the Raman tensors, and r²SCAN+U (U = 3 eV on W) for the Born charges and the vibrations at Γ, in a clamped cell at 0 K and at low optical frequency", "program": "The DFT code, with our own scripts for combining those by Veithen, Gonze and Ghosez's formula", "known_error": "In our tests on three crystals whose gaps in r²SCAN are under 1.5 eV, CdSe's r was 0.9 times the measured one, GaAs's 1.4 times, and CuCl's had the wrong sign."}, "notes": ["r is in Voigt's notation, with x along a, y along b and z normal to both. Symmetry gives the entries that aren't listed, and all change sign in the inverted crystal.", "Each largest value is over all polarisations of the light and directions of the field. The field's sense, which isn't given, is the one that makes r positive, and its parts' signs follow that.", "A field E changes the refractive index n by −n³rE/2.", "A direction in square brackets is a lattice vector's.", "The electrons' and the ions' parts are given for the six largest entries only.", "The values leave out spin–orbit coupling.", "The remaining notes are on the crystal's structure and ground state.", "A U works against bonds between atoms of Mo or W, and favours moments in their place. There are such bonds in this crystal, whose energy above the hull may therefore be much too high, unless the competing phases have them too.", "In our tests on oxides, the gap in r²SCAN with a U missed measured ones by 0.5 eV on average, and was about as often too wide as too narrow."], "caution": "The crystal's structure or ground state is in some doubt; see the notes after the results.", "structure": {"cell": {"a": 11.528, "b": 5.834, "c": 5.065, "beta": 105.64}, "sites": [["Ca", "2a", 0, 0, 0], ["Ca", "2a", 0.4416, 0, 0.3269], ["W", "2a", 0.714, 0, 0.0996], ["W", "4b", 0.2142, 0.2694, 0.6687], ["O", "2a", 0.1162, 0, 0.7185], ["O", "2a", 0.3082, 0, 0.5777], ["O", "2a", 0.5797, 0, 0.7378], ["O", "2a", 0.8195, 0, 0.5308], ["O", "4b", 0.117, 0.2771, 0.2647], ["O", "4b", 0.3333, 0.2698, 0.0352]], "relaxed_in": "r²SCAN+U (U = 3 eV on W)", "starting_structure": "a calculated one from the Open Quantum Materials Database"}, "values": {"largest_r_pm_per_V": 4.58, "largest_n3r_pm_per_V": 64.0, "largest_n3r_over_the_permittivity_along_the_field_pm_per_V": 6.65, "of_the_largest_r": {"light_polarised": "at θ = 47° from z and φ = 180° from x", "field": "at θ = 59° from z and φ = 180° from x", "electrons_part_pm_per_V": 2.81, "ions_part_pm_per_V": 1.76, "clamped_permittivity_along_the_field": 11.5, "vibrations_that_give_most": [{"frequency_cm-1": 290, "part_pm_per_V": 0.81, "kinetic_energy": "49% on W, 26% on Ca and 25% on O"}, {"frequency_cm-1": 366, "part_pm_per_V": 0.61, "kinetic_energy": "83% on O"}, {"frequency_cm-1": 583, "part_pm_per_V": 0.54, "kinetic_energy": "97% on O"}]}, "of_the_largest_n3r": {"light_polarised": "at θ = 34° from z and φ = 180° from x", "field": "along [1 0 −1]", "refractive_index": 2.461, "r_pm_per_V": 4.29, "electrons_part_pm_per_V": 2.5, "ions_part_pm_per_V": 1.79, "vibrations_that_give_most": [{"frequency_cm-1": 290, "part_pm_per_V": 0.82, "kinetic_energy": "49% on W, 26% on Ca and 25% on O"}, {"frequency_cm-1": 583, "part_pm_per_V": 0.62, "kinetic_energy": "97% on O"}]}, "of_the_largest_n3r_over_the_permittivity": {"light_polarised": "at θ = 28° from z and φ = 180° from x", "field": "along a", "refractive_index": 2.497, "r_pm_per_V": 3.93, "electrons_part_pm_per_V": 1.8, "ions_part_pm_per_V": 2.13, "clamped_permittivity_along_the_field": 9.2, "vibrations_that_give_most": [{"frequency_cm-1": 290, "part_pm_per_V": 0.68, "kinetic_energy": "49% on W, 26% on Ca and 25% on O"}, {"frequency_cm-1": 583, "part_pm_per_V": 0.58, "kinetic_energy": "97% on O"}]}, "r_pm_per_V": {"r53": 2.96, "r31": 2.55, "r33": 2.07, "r51": -1.98, "r42": -1.45, "r11": 1.41, "r21": 0.79, "r13": -0.71, "r23": -0.13}, "electrons_parts_pm_per_V": {"r53": 1.95, "r31": 1.2, "r33": -0.25, "r51": -0.98, "r42": -1.3, "r11": 0.23}, "ions_parts_pm_per_V": {"r53": 1.0, "r31": 1.35, "r33": 2.32, "r51": -1.01, "r42": -0.14, "r11": 1.17}, "refractive_indices_for_light_polarised": {"at θ = 73° from z and φ = 0° from x": 1.953, "at θ = 17° from z and φ = 180° from x": 2.522, "along b": 2.634}}, "ground_state": {"method": "r²SCAN+U", "program": "dft", "energy_above_hull_meV_per_atom": 170, "magnetic_order": "none"}, "notes_on_the_results": {"notes": ["The electrons' response keeps r²SCAN's own gap, which is about 1.2 eV on its k-mesh, though a mesh can miss the band edges. The cell is clamped, as above its acoustic resonances, so the part that a piezoelectric strain adds is left out.", "The third order and the refractive indices are calculated without the U, so their gap is usually narrower than the ground state's, and the electrons' response may be too large. With the U the electrons' mean linear susceptibility is 4.55, against 4.71 without it, which by Miller's rule would multiply χ⁽²⁾ by about 0.9. The clamped permittivity has the U, and so can be under n². Only with the U was the least direct gap checked to be wide enough for us to rely on the third order. The tests that give the known error had no crystal that needs a U.", "The remaining notes are on the crystal's structure and ground state.", "The lowest calculated mixture of competing phases rests on the fitted energy of W, with which that metal's compounds are usually off by 0.1 eV for each of its atoms, and seldom by over 0.3. Alloys and other metal-rich compounds of W are left out in r²SCAN+U, and one of them might lower the mixture."]}, "run_times": {"this_property": ["r²SCAN DFPT Raman tensors and χ⁽²⁾ with their ground state (13 atoms, 80 k-points, 150-point k-mesh for the density and further k-points of its own for the field's response): 1.8 min on 16 vCPUs (AMD EPYC).", "r²SCAN+U DFPT Γ-point phonons, permittivity and Born charges with their ground state (13 atoms, 96 k-points, further k-points of its own for the field's response): 55 s on 16 vCPUs (AMD EPYC).", "Together these used 43 vCPU-minutes."]}}